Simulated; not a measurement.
{"formula": "CaLaZnGe", "space_group": "F-43m", "property": "orbital make-up of the electronic states", "method": {"name": "r²SCAN, with Löwdin's projections of the states", "program": "our DFT code", "known_error": "In our tests on 61 crystals, our DFT code and VASP agreed within 0.05 eV on a centre and 1 point on a share nine times in ten, but another choice of orbitals often changes a share by 10 to 60% of itself, and typically moves a centre by 0.1 eV, or by 0.3 for an early metal's d and 0.7 for a metal's p."}, "notes": ["Our DFT code projects the states on free atoms' orbitals, made orthogonal by Löwdin's method, and our own script averages over energy, so counts and shares are approximate.", "A shell's centre is the mean energy of the middle 80% of its filled states, over all its element's atoms, and its marks are the means around their 10% and 90% points. Its count includes its share of the bonds, so a formally empty shell has one too.", "In our tests against measurement (in arXiv:1505.05245 and arXiv:2007.11150), r²SCAN put the d states of Zn and Cd 1.6 to 3.2 eV too high.", "Energies are from the Fermi level, and states are counted down to −12 eV, or −17 for La 5d, Zn 3d, Ge 4s and Ge 4p. A shell may have gaps between its marks, so its centre is a mean and needn't be a level. Weight in a distant band can pull a mark far out, and the centre too.", "Densities of states are of both spins, and are converged to about 5%, except beside narrow peaks and in dips. Those at the Fermi level are averaged over about 0.1 eV, so beside a steep edge they take in its tail.", "The rest of the states lies in shells that aren't named, such as most elements' outer s, or in no orbital, as between the atoms. Most metals' empty p shells aren't projected on, so their neighbours' counts and shares take in part of that weight.", "The empty d shell of Ca is projected on for the shares, and not for the counts.", "The d shells of Ca and La are wide enough to take in part of the neighbours' states, so their weight in the filled states and at the Fermi level can be too high.", "The f shell of La is empty in the free atom, so its count is mixed in from other states, and its weight in the filled states and at the Fermi level depends much on the projection."], "values": {"filled_shells": {"La 5d": {"electrons_per_atom": 2.7, "centre_eV": -2.29, "lower_mark_eV": -6.2, "upper_mark_eV": -0.2}, "La 4f": {"electrons_per_atom": 0.2, "centre_eV": -1.14, "lower_mark_eV": -3.7, "upper_mark_eV": -0.1}, "Zn 3d": {"electrons_per_atom": 10.0, "centre_eV": -7.6, "lower_mark_eV": -7.6, "upper_mark_eV": -7.5}, "Ge 4s": {"electrons_per_atom": 1.5, "centre_eV": -8.32, "lower_mark_eV": -8.7, "upper_mark_eV": -6.3}, "Ge 4p": {"electrons_per_atom": 3.4, "centre_eV": -2.01, "lower_mark_eV": -3.6, "upper_mark_eV": -1.1}}, "states_at_the_fermi_level_per_eV_per_atom": 0.73, "mean_states_per_eV_per_atom_in_ranges_from_the_fermi_level": {"−1.5 to 0 eV": 0.42, "−0.3 to 0 eV": 0.66, "0 to 0.3 eV": 0.75, "0 to 1.5 eV": 0.93}, "shares_at_the_fermi_level_percent": {"La 5d": 41, "Ca 3d": 22, "Ge 4p": 8, "La 4f": 7, "Ge 4s": 2, "the rest": 20}, "states_at_the_fermi_level_per_eV_per_atom_of_its_element": {"Ca 3d": 0.64, "La 5d": 1.19, "La 4f": 0.22, "Zn 3d": 0.007, "Ge 4s": 0.047, "Ge 4p": 0.22}}, "structure": {"cell": {"a": 7.378}, "sites": [["Ca", "4a", 0, 0, 0], ["La", "4b", 0.5, 0.5, 0.5], ["Zn", "4c", 0.25, 0.25, 0.25], ["Ge", "4d", 0.75, 0.75, 0.75]], "relaxed_in": "r²SCAN", "starting_structure": "a calculated one from the Alexandria database"}, "ground_state": {"method": "r²SCAN", "program": "our DFT code", "energy_above_hull_meV_per_atom": 136, "magnetic_order": "none"}, "notes_on_the_results": {"notes": ["Within 1.5 eV of the Fermi level the density of states, per eV and atom and averaged over about 0.1 eV, is highest (1.62) at +1.25 eV. Within 1.5 eV of the Fermi level it is lowest (0.12) at −0.55 eV."]}, "run_times": {"this_property": ["Our DFT code, r²SCAN single point with density of states, 2 runs (4 atoms, 8×8×8 k-mesh, 16×16×16 k-mesh for the density of states): 36 to 37 s each on 4 vCPUs (Intel Xeon).", "Of these, the runs added for the analysis of the shells (methods run: r²SCAN) used 2.4 vCPU-minutes.", "Of these, the runs added for the analysis of the Fermi level (methods run: r²SCAN) used 2.5 vCPU-minutes.", "A calculation may also rest on runs that weren't added for it."]}}